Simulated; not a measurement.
{"material": "amorphous Ta₅₉Sr₁₈Zr₁₈Si₅ oxide", "nominal_atomic_percent": {"O": 67.9, "Si": 1.61, "Sr": 5.78, "Ta": 18.94, "Zr": 5.78}, "how_its_cells_were_made": "The learned potential PET-MAD-S 1.6 cooled 6 melts of about 101 atoms (starting temperature 3800 to 4500 K) at 83 to 99 K/ps, with its pressure corrected to DFT's, to 45% of their starting temperature, and then to 300 K in a few ps. VASP, in r²SCAN+rVV10 without spin, then relaxed each glass's atoms and volume at 0 K. Springs kept the hot anions from pairing. So fast a quench leaves more disorder than a real glass has, and the composition may really crystallise or unmix.", "cell": "Number 1 of 6. One cell's values scatter about the glass's.", "atoms_in_the_cell": {"O": 70, "Si": 1, "Sr": 6, "Ta": 20, "Zr": 6}, "structure": {"method": "A learned potential's quench, last relaxed in r²SCAN+rVV10 by our DFT code.", "cubic_cell_side_angstrom": 11.223, "positions_angstrom": {"O": [[8.99, 7.9, 4.46], [0.75, 9.32, 2.23], [1.3, 1.69, 2.19], [0.73, 8.76, 10.67], [2.52, 5.79, 10.21], [5.89, 6.57, 8.51], [10.22, 2.69, 7.12], [0.81, 10.02, 8.18], [2.8, 9.23, 6.01], [1.7, 4.14, 1.39], [8.18, 0.8, 7.7], [10.98, 11.09, 0.53], [6.53, 9.37, 0.89], [7.46, 2.48, 2.58], [1.78, 7.14, 3.72], [9.7, 4.26, 3.42], [2.22, 11.16, 10.39], [6.44, 6.59, 11.04], [6.64, 3.6, 5.38], [8.47, 6.36, 9.32], [4.07, 4.43, 6.92], [4.93, 2.93, 3.36], [1.19, 4.16, 6.86], [2.21, 6.7, 6.46], [0.01, 7.43, 8.03], [8.98, 9.13, 7.14], [10.62, 6.53, 10.83], [10.05, 1.64, 2.38], [1.35, 6.75, 1.05], [6.2, 0.22, 3.5], [6.32, 8.45, 5.46], [10.46, 3.87, 0.91], [0.81, 4.88, 3.57], [8.72, 2.13, 4.71], [9.88, 10.48, 3.44], [5.09, 1.9, 1.04], [4.29, 10.72, 1.6], [2.44, 2.86, 8.94], [11.1, 6.0, 5.61], [2.67, 3.26, 4.9], [3.67, 7.26, 1.43], [2.77, 8.15, 8.64], [3.45, 0.77, 4.12], [6.19, 7.7, 2.74], [0.22, 2.41, 4.41], [6.99, 3.74, 0.14], [5.17, 2.5, 9.05], [10.24, 6.81, 2.37], [8.29, 5.63, 4.8], [7.34, 11.17, 10.04], [10.59, 0.01, 6.08], [4.21, 8.94, 11.01], [4.72, 2.09, 6.04], [1.2, 11.03, 4.0], [4.38, 4.73, 1.29], [3.44, 5.32, 4.26], [9.59, 9.94, 9.67], [1.72, 1.52, 6.79], [11.17, 1.32, 9.28], [5.64, 5.88, 5.06], [7.56, 8.59, 9.6], [8.31, 0.08, 1.3], [0.22, 8.81, 5.52], [8.19, 10.89, 5.22], [3.93, 0.33, 7.97], [6.14, 9.9, 7.77], [9.33, 8.48, 0.58], [6.92, 4.93, 2.71], [11.17, 4.05, 9.43], [3.92, 9.06, 3.42]], "Si": [[6.96, 7.0, 9.6]], "Sr": [[4.56, 7.31, 6.83], [8.44, 5.72, 0.74], [5.04, 10.72, 5.8], [4.7, 0.11, 10.33], [4.81, 4.78, 9.84], [8.99, 2.08, 11.08]], "Ta": [[4.81, 8.77, 1.71], [0.55, 10.85, 9.92], [10.07, 6.08, 4.13], [6.84, 7.12, 4.38], [3.91, 2.13, 7.8], [8.08, 9.91, 0.1], [1.72, 5.24, 5.44], [11.13, 8.01, 1.14], [0.19, 3.29, 2.49], [1.78, 1.56, 4.94], [4.68, 3.95, 5.24], [1.46, 8.48, 7.31], [0.69, 2.86, 8.2], [7.79, 10.23, 8.32], [9.34, 1.31, 6.32], [5.83, 3.63, 1.59], [0.11, 0.14, 2.38], [4.7, 0.98, 2.72], [9.66, 9.53, 5.36], [7.84, 3.79, 3.99]], "Zr": [[8.23, 0.62, 3.3], [2.72, 5.71, 2.4], [0.79, 5.01, 10.96], [9.87, 7.81, 9.35], [2.05, 9.03, 4.13], [2.66, 7.78, 10.64]]}}, "density": {"method": "The volume that VASP's r²SCAN+rVV10 gave after the learned potential's quench.", "known_error": "It was 4% from the measured density (root mean square) in 45 oxide glasses and dense films.", "g_per_cm3": 6.86}, "thermal_conductivity": {"method": "Calculated by the harmonic theory of Allen and Feldman, in r²SCAN+rVV10 without spin, by our plane-wave PAW DFT code. That relaxed the cell's atoms again at its volume, to 0.003 eV/Å, and found its force constants by perturbation theory, at 500 eV and Γ. They were interpolated to 4×4×4 wavevectors, with the long-ranged forces of the Born charges. A mode's diffusivity sums its couplings to the others by the heat flux, and we gave that sum's delta function a Gaussian's standard deviation of 1 meV, which is four spacings of the lower half of the modes. The modes have Bose–Einstein statistics, and the structure is frozen at every temperature. Anharmonicity, the long free paths of sound waves, any electrons' heat and a film's interfaces are left out.", "known_error": "It usually reads low, and it failed its check on films. For about 55 bulk oxide glasses at room temperature, it gave a median 0.8 of the measured value, and 0.65 to 1.1 for eight in ten. About a quarter of those were measured as diffusivities, which we multiplied by our own heat capacities. For 19 oxide and nitride films the median was 0.8 too, but that range was 0.5 to 1.6, and it predicted the changes between one laboratory's films no better than assuming none. In–Zn and In–Ga–Zn oxides read 0.45 to 0.75, and no oxide of Hf or Zr could be checked. Other temperatures are nearly unchecked, and the cold values can be much lower still, as Si₃N₄'s was at 100 K.", "at_300_k_w_per_m_k": 0.675, "along_x_y_and_z_at_300_k_w_per_m_k": [0.658, 0.723, 0.645], "by_temperature_w_per_m_k": {"100 K": 0.349, "150 K": 0.472, "200 K": 0.562, "250 K": 0.627, "300 K": 0.675, "400 K": 0.737, "500 K": 0.773, "600 K": 0.795}}, "dielectric_response": {"method": "Perturbation theory in r²SCAN+rVV10 by our DFT code, on a shifted 2×2×2 mesh, with the ions' part from the harmonic modes at Γ. One soft mode can dominate that part in a cell.", "known_error": "These weren't themselves checked against measurements. In 356 oxide cells both constants were a median 2% above those of a method in VASP, whose static constant erred by about 25% against measured oxides. That one was 1.6 to 1.8 times too high for five of nine films with much La or Zr, and only 0.4 to 0.6 of the four highest measured constants, those of Nb₂O₅, SrTa₂O₆, LaLuO₃ and a bismuth borate.", "electronic_dielectric_constant": 4.07, "static_dielectric_constant": 18.8, "mean_born_charges_e": {"O": -2.35, "Si": 3.18, "Sr": 2.71, "Ta": 5.75, "Zr": 5.04}}, "run_times": ["r²SCAN+rVV10 relaxation, perturbation theory with a field and Allen–Feldman sums in our DFT code (103 atoms): 656 s on 16 vCPUs (AMD EPYC)."]}